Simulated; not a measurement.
{"formula": "BaAg2SnSeS3", "space_group": "P1", "property": "point defect", "of": {"defect": "F on S's site", "site": ["S", "1a", 0.5612, 0.6531, 0.4849]}, "method": {"name": "HSE06 supercell at one k-point, with the atoms held where r²SCAN+rVV10 left them after a search in PBEsol, and corrected for its size", "program": "VASP 6.6.1, with our DFT code for the band gap and the permittivities, our DFT code for the step to the valence-band top, and pydefect 0.10.1 for the correction", "known_error": "Twenty donors' levels were 0.13 eV from measured ones on average, but the eight deeper than 0.1 eV were 0.3 off and the worst 1.2. Any check of this hybrid's levels against measurement, here or in the notes, used r²SCAN's step from the supercell's highest filled level to the valence-band top. None was repeated with the hybrid's own step, which is used here. That step is calculated in our DFT code, and is taken to be the same in VASP."}, "notes": ["Charges from +1 to −1 were calculated, in a supercell of 48 atoms whose images lie 10.9 Å apart. There, at one mean-value k-point, away from Γ, VASP relaxed 14 defect structures with PBEsol, and then, with r²SCAN+rVV10, the best at each charge that the defect held. A relaxation stops, often at its first step in the second functional, once it is predicted to gain under 4 meV more in the first or 8 meV in the second, and that gain is counted. One that runs out of steps may have up to 50 meV left. The size correction (after Kumagai and Oba) uses a static permittivity of 10.1 to 14.6 by axis. Of three sites it is on the one that is lowest at a charge of +1, by 0.07 and 0.18 eV in PBEsol. Its other charges were started only there, and on another site its levels may differ.", "Only the nearest neighbours are listed, so longer bonds may be left out.", "The remaining notes are on the crystal's structure and ground state.", "r²SCAN+rVV10 puts Cu's and Ag's filled d levels too high, so such a compound's gap is typically 0.6 to 1.1 eV too narrow, and can close."], "values": {"host_band_gap_eV": 1.21, "stable_charges": [1, -1], "transition_levels": [{"charges": "+1/-1", "above_valence_band_eV": 0.4, "below_conduction_band_eV": 0.81}]}, "structure": {"cell": {"a": 6.4, "b": 6.44, "c": 6.487, "alpha": 115.2, "beta": 111.86, "gamma": 101.19}, "sites": [["Ag", "1a", 0, 0, 0], ["Ag", "1a", 0.3861, 0.356, 1.0005], ["Ba", "1a", 0.7019, 0.1931, 0.512], ["Sn", "1a", 0.1956, 0.6853, 0.4907], ["Se", "1a", 0.2312, 0.7214, 0.9069], ["S", "1a", 0.1741, 0.0612, 0.5101], ["S", "1a", 0.5612, 0.6531, 0.4849], ["S", "1a", 0.8306, 0.3162, 0.105]], "relaxed_in": "r²SCAN+rVV10", "starting_structure": "a calculated one from the Open Quantum Materials Database"}, "ground_state": {"method": "r²SCAN+rVV10", "program": "our DFT code", "energy_above_hull_meV_per_atom": 4, "magnetic_order": "none"}, "notes_on_the_results": {"notes": ["VASP then ran HSE06 on three of the defect's structures and on the perfect cell, with the atoms held. Those are the states that were stable in r²SCAN or might become so, and the hybrid hasn't tested any other charge. The valence-band top is the perfect cell's highest level, moved by HSE06's own step from its k-point to the true top, and the gap of 1.2 eV is HSE06's by our DFT code. These values leave out spin–orbit coupling, which hardly changes the ground state's gap. The step from the perfect cell's highest filled level to the valence-band top is 0.84 eV, by two HSE06 runs in our DFT code on r²SCAN+rVV10's structures: the perfect supercell at its one k-point, and the crystal's own cell on a k-mesh. Having only one k-point shifts that level, usually downwards through the exact exchange, and counting the step from it cancels that error.", "As the Fermi level rises through the gap, the defect's charge goes from +1 to −1. (+1/−1) lies 0.40 eV above the valence-band top and 0.81 eV below the conduction-band bottom. It takes more than one electron at once (negative U), and there the charge 0 lies 0.36 eV higher by a hydrogen-like estimate.", "Counting from the valence-band top, the study from r²SCAN+rVV10's energies, in the same gap, has (+1/−1) at 0.25 eV.", "At a charge of +1, it has 1 Sn at 2.03 Å and 1 Ba at 2.80 Å, where S had 1 Sn at 2.40 Å, 2 Ag at 2.49 to 2.87 Å and 2 Ba at 3.32 Å (of which 2 Ag are now 2.86 to 3.47 Å away and 1 Ba is now 4.15 Å away), and lies 0.8 Å off the site. At a charge of −1, it has 1 Sn at 2.32 Å, 1 Ba at 2.62 Å and 2 Ag at 2.69 to 2.87 Å, where S had 1 Sn at 2.40 Å, 2 Ag at 2.49 to 2.87 Å and 2 Ba at 3.32 Å (of which 1 Ba is now 3.73 Å away and 1 Sn is now 3.39 Å away), and lies 1.6 Å off the site."]}, "run_times": {"this_property": ["Our DFT code, r²SCAN single point (8 atoms, 4×4×4 k-mesh): 13 s on 4 vCPUs (AMD EPYC).", "Our DFT code, r²SCAN single point (8 atoms, 6×6×6 k-mesh): 13 s on 16 vCPUs (AMD EPYC).", "Our DFT code, r²SCAN single point with band energies (8 atoms, 5×5×5 k-mesh, bands at 373 k-points): 24 s on 16 vCPUs (AMD EPYC).", "Our DFT code, r²SCAN single point with band energies, 2 runs (8 atoms, 5×5×5 k-mesh): 21 s (bands at 15 k-points) and 25 s (bands at 30 k-points) on 4 vCPUs (AMD EPYC).", "Our DFT code, HSE06 single point with band energies (8 atoms, 100 k-points, bands at 2 k-points): 5.1 min on 16 vCPUs (AMD EPYC).", "Our DFT code, r²SCAN single point with band energies (8 atoms, 5×5×5 k-mesh, bands at 4 k-points): 26 s on 4 vCPUs (AMD EPYC).", "Our DFT code, r²SCAN DFPT Γ-point phonons, permittivity and Born charges with their ground state (8 atoms, 5×5×5 k-mesh, further k-points of its own for the field's response): 73 s on 16 vCPUs (AMD EPYC).", "pydefect, finite-size charge corrections, 15 runs: 2 to 4 s each on 4 vCPUs (AMD EPYC), summing to 35 s.", "Our DFT code, HSE06 single point of the perfect supercell for the step to the valence-band top (48 atoms, 1 k-point): 41 s on 16 vCPUs (Intel Xeon).", "Our DFT code, HSE06 single point with band edges for the step to the valence-band top (8 atoms, 125 k-points): 68 s on 16 vCPUs (Intel Xeon).", "Its runs, timed or not, include those on the perfect crystal, and the semilocal search for the defect's structures."]}}